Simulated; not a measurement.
{"formula": "TiCu2Zn3", "space_group": "P6_3/mmc", "property": "orbital make-up of the electronic states", "method": {"name": "r²SCAN, with Löwdin's projections of the states", "program": "our DFT code", "known_error": "In our tests on 61 crystals, our DFT code and VASP agreed within 0.05 eV on a centre and 1 point on a share nine times in ten, but another choice of orbitals often changes a share by 10 to 60% of itself, and typically moves a centre by 0.1 eV, or by 0.3 for an early metal's d and 0.7 for a metal's p."}, "notes": ["Our DFT code projects the states on free atoms' orbitals, made orthogonal by Löwdin's method, and our own script averages over energy, so counts and shares are approximate.", "A shell's centre is the mean energy of the middle 80% of its filled states, over all its element's atoms, and its marks are the means around their 10% and 90% points. Its count includes its share of the bonds, so a formally empty shell has one too.", "In our tests against measurement (in arXiv:1505.05245 and arXiv:2007.11150), r²SCAN put the d states of Zn and Cd 1.6 to 3.2 eV too high.", "Energies are from the Fermi level, and states are counted down to −12 eV, or −17 for Ti 3d and Zn 3d. A shell may have gaps between its marks, so its centre is a mean and needn't be a level. Weight in a distant band can pull a mark far out, and the centre too.", "Densities of states are of both spins, and are converged to about 5%, except beside narrow peaks and in dips. Those at the Fermi level are averaged over about 0.1 eV, so beside a steep edge they take in its tail.", "The rest of the states lies in shells that aren't named, such as most elements' outer s, or in no orbital, as between the atoms. Most metals' empty p shells aren't projected on, so their neighbours' counts and shares take in part of that weight."], "values": {"filled_shells": {"Ti 3d": {"electrons_per_atom": 3.3, "centre_eV": -1.61, "lower_mark_eV": -5.0, "upper_mark_eV": -0.2}, "Cu 3d": {"electrons_per_atom": 9.8, "centre_eV": -3.38, "lower_mark_eV": -4.3, "upper_mark_eV": -2.5}, "Zn 3d": {"electrons_per_atom": 10.0, "centre_eV": -7.51, "lower_mark_eV": -7.9, "upper_mark_eV": -7.0}}, "states_at_the_fermi_level_per_eV_per_atom": 0.42, "mean_states_per_eV_per_atom_in_ranges_from_the_fermi_level": {"−1.5 to 0 eV": 0.5, "−0.3 to 0 eV": 0.44, "0 to 0.3 eV": 0.49, "0 to 1.5 eV": 0.55}, "shares_at_the_fermi_level_percent": {"Ti 3d": 62, "Cu 3d": 7, "Zn 3d": 1, "the rest": 30}, "states_at_the_fermi_level_per_eV_per_atom_of_its_element": {"Ti 3d": 1.55, "Cu 3d": 0.084, "Zn 3d": 0.01}}, "structure": {"cell": {"a": 4.16, "c": 10.926}, "sites": [["Ti", "2b", 0, 0, 0.25], ["Cu", "4f", "1/3", "2/3", 0.1331], ["Zn", "2a", 0, 0, 0], ["Zn", "4f", "1/3", "2/3", 0.6124]], "relaxed_in": "r²SCAN", "starting_structure": "a calculated one from the Alexandria database"}, "ground_state": {"method": "r²SCAN", "program": "our DFT code", "energy_above_hull_meV_per_atom": 65, "magnetic_order": "none"}, "notes_on_the_results": {"notes": ["Within 1.5 eV of the Fermi level the density of states, per eV and atom and averaged over about 0.1 eV, is highest (1.02) at +1.40 eV. Within 1.5 eV of the Fermi level it is lowest (0.29) at +0.60 eV."]}, "run_times": {"this_property": ["Our DFT code, r²SCAN single point with density of states (12 atoms, 400 k-points, 1,944-point k-mesh for the density of states): 10 s on 16 vCPUs (AMD EPYC)."]}}